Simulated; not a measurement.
{"formula": "Ba5Ca2Ta3O15", "space_group": "I4/m", "property": "band gap", "method": {"name": "HSE06, without phonons or spin–orbit coupling", "program": "dft", "known_error": "In our tests HSE06 and r²SCAN disagreed on which magnets are half-metals, as on Co₂MnSi and Co₂FeSi, and we have no test of one spin's gap against measurement."}, "notes": ["HSE06 exaggerates a metal's splitting of the spins, and can make a half-metal of one that really has no such gap, or no moments.", "The calculation keeps the crystal's symmetry, so it could miss a gap that needs orbitals or charges to order, or atoms to pair.", "The remaining notes are on the crystal's structure and ground state.", "Without a U, r²SCAN can turn an insulating oxide or halide with moments into a metal.", "r²SCAN can give a metal moments that are too large, or that the real one lacks, and can choose the wrong order."], "caution": "The crystal's structure or ground state is in some doubt; see the notes after the results.", "structure": {"cell": {"a": 13.355, "c": 8.415}, "sites": [["Ba", "4d", 0, 0.5, 0.25], ["Ba", "16i", 0.1012, 0.1987, 0.2469], ["Ca", "8h", 0.2016, 0.4005, 0], ["Ta", "2a", 0, 0, 0], ["Ta", "2b", 0, 0, 0.5], ["Ta", "8h", 0.0975, 0.6969, 0], ["O", "4e", 0, 0, 0.2466], ["O", "8h", 0.0471, 0.3272, 0], ["O", "8h", 0.0558, 0.8618, 0], ["O", "8h", 0.1278, 0.5575, 0], ["O", "8h", 0.2394, 0.74, 0], ["O", "8h", 0.3566, 0.4725, 0], ["O", "16i", 0.0967, 0.7096, 0.232]], "relaxed_in": "r²SCAN", "starting_structure": "a calculated one from the Materials Project"}, "values": {"band_gap_eV": 0.0, "gap_of_one_spin_eV": 5.12, "sizes_of_the_largest_moments_within_atomic_spheres_μB": {"O": 0.21}}, "ground_state": {"method": "r²SCAN", "program": "dft", "energy_above_hull_meV_per_atom": 40, "band_gap_eV": 0.0, "band_gap_with_spin_orbit_eV": 0.0, "magnetic_order": "ferromagnetic", "kind_of_order_is_decided_in_this_method": false}, "notes_on_the_results": {"notes": ["The bands touch, cross or nearly do, so any gap is under 0.05 eV.", "The band edges aren't followed once the gap has closed, so how far the bands overlap or have crossed is unknown.", "It is a half-metal in HSE06: the majority spin has a gap of 5.12 eV, with the Fermi level about 0.2 eV above the gap's lower edge.", "In r²SCAN it is a half-metal too.", "The remaining notes are on the crystal's structure and ground state.", "The magnetic order is undecided, since a rougher run with opposed spins, which are slight within the atomic spheres, ended near or below parallel spins and wasn't followed up.", "The ground state's Fermi level lies about 0.2 eV below a gap of about 4.0 eV, with 2 holes between them for every 50 atoms. A functional without exact exchange, or a high symmetry, can spread out a carrier that the real crystal traps."]}, "run_times": {"this_property": ["HSE06 single point with band energies (50 atoms, 2×2×2 k-mesh, bands at 4 k-points, spin-polarised): 70 s on 32 vCPUs (AMD EPYC).", "PBEsol+U single point (50 atoms, 2×2×2 k-mesh, spin-polarised): 32 s on 4 vCPUs (Intel Xeon).", "HSE06 single point (50 atoms, 2×2×2 k-mesh, spin-polarised): 56 s on 16 vCPUs (AMD EPYC).", "Together these used 54 vCPU-minutes."]}}